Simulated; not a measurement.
{"formula": "GdMoO4Br", "space_group": "P-1", "property": "effective masses", "method": {"name": "r²SCAN without spin–orbit coupling or phonons, as the bare bands' conductivity masses, averaged over each edge's carriers at 300 K", "program": "The DFT code and BoltzTraP2 26.3.1", "known_error": "We have no test on magnets, whose masses depend strongly on the functional."}, "notes": ["A carrier's mass is the harmonic mean over directions.", "The distance to the next band is the least at one k-point, among the states within 0.1 eV of the edge.", "A density-of-states mass is that of one band with both spins which would hold as many carriers.", "Spin–orbit coupling on its heavy atoms can change the masses markedly.", "The moments are held in their order, which a real crystal may have lost at 300 K. Another order, even of nearly the same energy, can halve or double a heavy mass.", "Values are capped at 50 mₑ. A heavier mass is only rough, and the interpolation's noise can make it far too light.", "Coordinates of k are in the reciprocal axes of the conventional cell.", "The remaining notes are on the crystal's structure and ground state.", "The gap in r²SCAN is typically 20 to 30% too narrow, by our tests.", "r²SCAN can choose the wrong magnetic order, or give one to a crystal that really has none."], "caution": "The crystal's structure or ground state is in some doubt; see the notes after the results.", "structure": {"cell": {"a": 6.911, "b": 7.283, "c": 11.048, "alpha": 105.4, "beta": 107.39, "gamma": 92.94}, "sites": [["Gd", "2i", 0.1099, 0.3487, 0.2323], ["Gd", "2i", 0.1474, 0.1226, 0.7316], ["Mo", "2i", 0.2314, 0.814, 0.1336], ["Mo", "2i", 0.2742, 0.5929, 0.6289], ["O", "2i", 0.1047, 0.0173, 0.1795], ["O", "2i", 0.1236, 0.6516, 0.2006], ["O", "2i", 0.1586, 0.7932, 0.7003], ["O", "2i", 0.1688, 0.7291, 0.9612], ["O", "2i", 0.1729, 0.5091, 0.4547], ["O", "2i", 0.2125, 0.4184, 0.7009], ["O", "2i", 0.4609, 0.3527, 0.3276], ["O", "2i", 0.5031, 0.1323, 0.7937], ["Br", "2i", 0.2422, 0.014, 0.482], ["Br", "2i", 0.31, 0.2869, 0.0207]], "relaxed_in": "r²SCAN", "starting_structure": "a calculated one from the Materials Project"}, "values": {"electron_mass_mₑ": 1.8, "electron_masses_by_direction_mₑ": {"at 13° from [101]": 1.3, "at 11° from [110]": 2.1, "at 19° from [1−10]": 2.3}, "electron_density_of_states_mass_mₑ": 1.3, "effective_density_of_conduction_states_at_300_K_per_cm3": 3.8e+19, "conduction_bottom_at": "zone-boundary point k = (0.5, 0, −0.5)", "distance_to_the_next_conduction_band_of_its_spin_eV": 0.19, "distance_to_the_conduction_bottom_of_the_other_spin_eV": 0.03, "hole_mass_mₑ": 1.2, "hole_masses_by_direction_mₑ": {"along a": 0.42, "at 4° from b": "over 50", "at 2° from the normal to the ab plane": "over 50"}, "hole_density_of_states_mass_mₑ": 4.1, "effective_density_of_valence_states_at_300_K_per_cm3": 2.1e+20, "valence_top_at": "zone-boundary point k = (0, 0.5, −0.5)", "distance_to_the_next_valence_band_of_its_spin_eV": 0.62, "distance_to_the_valence_top_of_the_other_spin_eV": 0.03}, "ground_state": {"method": "r²SCAN", "program": "dft", "energy_above_hull_meV_per_atom": 0, "magnetic_order": "ferrimagnetic", "kind_of_order_is_decided_in_this_method": false}, "notes_on_the_results": {"notes": ["Holes, whose edge lies at the zone-boundary point k = (0, 0.5, −0.5): 0.42 mₑ along a, 340 at 4° from b and 1500 at 2° from the normal to the ab plane, with a harmonic mean of 1.25. Their density-of-states mass, that of one band with both spins which would hold as many carriers as all their valleys do, is 4.15 mₑ. At the edge's own wavevector, the next band of its spin lies 0.83 eV lower. Among the states within 0.1 eV of the edge, that vertical distance falls to about 0.62 eV. The other spin's edge lies about 0.03 eV lower.", "The remaining notes are on the crystal's structure and ground state.", "Learned potentials relaxed some other structures of this formula and put them higher, and DFT didn't calculate them, so one may still be lower.", "The magnetic order is undecided, since the lowest states are too close to rank with confidence. Its opposed Gd moments are equal, as in an antiferromagnet, and it counts as ferrimagnetic only because no symmetry relates their sites."]}, "run_times": {"this_property": ["r²SCAN single point with band energies, 5 runs (28 atoms, 84 k-points, spin-polarised): from 87 s (bands at 61 k-points) to 2.1 min (bands at 299 k-points) on 16 vCPUs (AMD EPYC), summing to 9.4 min.", "BoltzTraP2, band interpolation and Boltzmann transport (28 atoms, 12 bands, 586 irreducible k-points): 8 s on 4 vCPUs (Intel Xeon).", "Together these used 2.5 vCPU-hours."]}}